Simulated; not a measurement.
{"formula": "Zr8Co3Au", "space_group": "C222", "property": "magnetocrystalline anisotropy and orbital moments", "method": {"name": "r²SCAN with spin–orbit coupling, in the projected form, by second variation, summed by tetrahedra", "program": "dft", "known_error": "On 20 ferromagnetic metals in our tests, given their measured structures and orders, it had the measured easy direction for 16 and the anisotropy constant within a factor of two for 10, but another order can reverse its sign. r²SCAN has no unique form for spins that can tilt. On 60 random magnets with small cells, in the DFT code but with smearing, older PAW data and coarser k-meshes, the spin–orbit part in its multicollinear form, which we trust less, differed from the projected form's by a median of 21%, and had the other sign for 6. In the projected form, second variation came within 10% of self-consistent runs for 56 of the 58 of those that had both."}, "notes": ["With so heavy an element, second variation can be a third off a self-consistent result.", "The anisotropy is for 0 K, and includes the dipolar energy. We haven't tested the orbital moments against measurements.", "An element's sites are numbered as they come in the structure.", "The remaining notes are on the crystal's structure and ground state.", "r²SCAN puts the magnetic metals Cr, Fe and Co too low in energy beside many of their compounds, so one that has been made can seem unstable, most of all where that element is among its competing phases.", "r²SCAN can give a metal moments that are too large, or that the real one lacks, and can choose the wrong order."], "caution": "The crystal's structure or ground state is in some doubt; see the notes after the results.", "structure": {"cell": {"a": 5.492, "b": 9.151, "c": 9.171}, "sites": [["Zr", "4k", 0.25, 0.25, 0.591], ["Zr", "4k", 0.25, 0.25, 0.9214], ["Zr", "8l", 0.2445, 0.4188, 0.2353], ["Co", "2a", 0, 0, 0], ["Co", "2b", 0, 0.5, 0], ["Co", "2c", 0.5, 0, 0.5], ["Au", "2d", 0, 0, 0.5]], "relaxed_in": "r²SCAN", "starting_structure": "a calculated one, made by putting other elements into a structure from the Materials Project or the Crystallography Open Database and relaxing it with the learned potential PET-OMat"}, "values": {"anisotropy_constant_MJ_per_m3": 0.61, "anisotropy_energy_meV_per_magnetic_atom": 0.44, "easy_axis": "b", "hard_axis": "c", "direction_is_clear_of_the_k_point_error": true, "orbital_moments_μB": {"spins along b": {"Zr1": -0.01, "Zr2": 0.002, "Zr3": 0.006, "Co1": 0.03, "Co2": 0.023, "Co3": 0.065}, "spins along a": {"Zr1": -0.012, "Zr2": 0.0, "Zr3": 0.005, "Co1": 0.037, "Co2": 0.032, "Co3": 0.071}}}, "ground_state": {"method": "r²SCAN", "program": "dft", "energy_above_hull_meV_per_atom": 74, "magnetic_order": "ferrimagnetic", "kind_of_order_is_decided_in_this_method": false}, "notes_on_the_results": {"notes": ["Spin–orbit coupling is added to the collinear state by second variation. In r²SCAN the spin moments within atomic spheres are Zr1 −0.16, Zr3 0.04, Co1 −0.60, Co2 0.62, Co3 1.27 μB. The magnetic atoms are taken to be those of Co2 and Co3.", "The easiest direction is b. Spins along a cost 0.44 meV per magnetic atom more, and along c, the hardest, 0.70. The barrier between the first two is K = 0.61 MJ/m³, to within about 0.04 from the k-points and how they are summed.", "In meV per magnetic atom, the energy along a less that along b is made of +0.42 from spin–orbit coupling in second variation with smearing, +0.02 from removing the smearing and +0.00 from the dipolar fields between the atoms (without a sample's shape). Half the change in each element's spin–orbit energy is Zr +0.05, Co +0.13, Au +0.17. That splits what two elements cause together equally between them, and would add up to the first part if second order were exact.", "Orbital moments are means over a site's atoms, projected on orthogonalised (Löwdin) atomic orbitals, in second variation, and positive where parallel to the atom's spin.", "The dipolar part is summed over the spin density of the run without spin–orbit coupling. It leaves out each atom's field on itself, taking an atom to be all the points that lie nearest to it.", "In its projected form, r²SCAN sees the spin density only along the direction that is being tested, so a tilt of the spins away from that direction has no exchange field.", "The moments in this calculation differ from the ground state's by up to 0.20 μB, so it may be in another electronic state, with another anisotropy.", "The finest k-mesh has 4,860 points. The directions' energies are summed on it by tetrahedra, which have no smearing but converge more slowly with the k-mesh. The density, the spin and orbital moments and the elements' shares have a Gaussian smearing of 0.1 eV. The PAW data and the cutoff, of 561 eV, are the defaults of the DFT code.", "The remaining notes are on the crystal's structure and ground state.", "The magnetic order is undecided, since the lowest states are too close to rank with confidence."]}, "run_times": {"this_property": ["r²SCAN single point (12 atoms, 180 k-points, spin-polarised): 83 s on 8 vCPUs (Intel Xeon).", "NumPy and SciPy, dipolar sum over the spin density: 5 s on 8 vCPUs (Intel Xeon).", "r²SCAN single point with force-theorem magnetic anisotropy, continued from the converged state, 2 runs (12 atoms, 180 k-points, spin-polarised): 8.4 min (1,440-point k-mesh for the non-self-consistent bands) and 22 min (4,860-point k-mesh for the non-self-consistent bands) on 8 vCPUs (Intel Xeon).", "Together these used 4.3 vCPU-hours."]}}